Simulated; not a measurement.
{"formula": "YPdScSe3", "space_group": "Cmcm", "property": "band gap", "method": {"name": "HSE06, without phonons or spin–orbit coupling, but for the values that name the coupling", "program": "our DFT code", "known_error": "In our tests on nine compounds of Pd, Pt or Ir without moments, none an oxide, fluoride or chloride, HSE06 missed the measured gap by 0.3 eV on average, either way."}, "structure": {"cell": {"a": 3.865, "b": 13.064, "c": 10.003}, "sites": [["Y", "4c", 0, 0.2356, 0.25], ["Pd", "4c", 0, 0.5293, 0.25], ["Sc", "4a", 0, 0, 0], ["Se", "4c", 0, 0.8983, 0.25], ["Se", "8f", 0, 0.3527, 0.5538]], "relaxed_in": "r²SCAN", "starting_structure": "a calculated one from the Open Quantum Materials Database"}, "values": {"band_gap_eV": 0.84, "gap_type": "direct", "valence_top_at": "Γ", "conduction_bottom_at": "Γ", "least_direct_gap_eV": 0.84, "band_gap_with_spin_orbit_eV": 0.82}, "ground_state": {"method": "r²SCAN", "program": "our DFT code", "energy_above_hull_meV_per_atom": 106, "band_gap_eV": 0.35, "magnetic_order": "none"}, "repeats": [{"of": "relaxation and ground state", "report": ["VASP relaxed YPdScSe₃ again in r²SCAN, from our DFT code's structure but with its own starting spins, with VASP's own PAW files and energies of the elements. Our DFT code's values are in brackets.", "It has space group Cmcm, with a = 3.866 Å (3.865 Å), b = 13.063 Å (13.064 Å), c = 10.000 Å (10.003 Å), and no atom shifted by more than 0.002 Å within the cell.", "Formation energy: −1.632 eV per atom (−1.633).", "Volume: 21.04 Å³ per atom (21.05).", "Gap in HSE06: 0.85 eV (0.84).", "Gap in r²SCAN: 0.36 eV (0.35).", "For the gap, VASP ran HSE06 on a coarse k-mesh. Its gap is corrected by the change in our DFT code's from that mesh to the ground state's, which is −0.01 eV."], "run_times": {"this_calculation": ["The learned potential PET-OMat, finite-difference Hessian to precondition DFT's relaxation (12 atoms): 10 s on 4 vCPUs (AMD EPYC).", "Our DFT code, HSE06 single point with band energies (12 atoms, 10 k-points, bands at 1 k-point): 6 s on 16 vCPUs (Intel Xeon)."]}}, {"of": "a study of the band edges with spin–orbit coupling", "report": ["VASP calculated the crystal again in r²SCAN with spin–orbit coupling, self-consistently and with no atom moved. VASP's levels were taken at the k-points of our DFT code's edges. The bands without the coupling are our DFT code's.", "Band gap with the coupling: 0.34 eV, direct, at Γ.", "Without the coupling, neither edge is a threefold level that lies clear of the other bands, so no split-off energy is given.", "The crystal has an inversion, which with time reversal keeps every level twofold, so no band's spins are split."]}], "notes_on_the_results": {"notes": ["The gap with spin–orbit coupling is HSE06's, less the 0.02 eV that the coupling takes from the gap in r²SCAN on this structure."]}, "run_times": {"this_property": ["Our DFT code, HSE06 single point with band energies (12 atoms, 81 k-points, bands at 5 k-points): 46 s on 16 vCPUs (Intel Xeon).", "Our DFT code, HSE06 single point (12 atoms, 81 k-points): 19 s on 16 vCPUs (AMD EPYC).", "Our DFT code, r²SCAN+SOC single point with band energies (12 atoms, 81 k-points, with a search for the band edges over many further k-points): 42 s on 16 vCPUs (Intel Xeon).", "Together these used 29 vCPU-minutes.", "Of these, the runs added for a study of the band edges with spin–orbit coupling (methods run: r²SCAN+SOC) used 11 vCPU-minutes.", "A calculation may also rest on runs that weren't added for it."]}}